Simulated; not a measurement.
{"formula": "Cs2VAs2", "space_group": "Ibam", "property": "orbital make-up of the electronic states", "method": {"name": "r²SCAN+rVV10, with Löwdin's projections of the states", "program": "our DFT code", "known_error": "In our tests on 61 crystals, our DFT code and VASP agreed within 0.05 eV on a centre and 1 point on a share nine times in ten, but another choice of orbitals often changes a share by 10 to 60% of itself, and typically moves a centre by 0.1 eV, or by 0.3 for an early metal's d and 0.7 for a metal's p."}, "notes": ["Our DFT code projects the states on free atoms' orbitals, made orthogonal by Löwdin's method, and our own script averages over energy, so counts and shares are approximate.", "A shell's centre is the mean energy of the middle 80% of its filled states, over all its element's atoms, and its marks are the means around their 10% and 90% points. Its count includes its share of the bonds, so a formally empty shell has one too.", "Energies are from the valence-band top, and states are counted down to −17 eV. A shell may have gaps between its marks, so its centre is a mean and needn't be a level. Weight in a distant band can pull a mark far out, and the centre too.", "The shares of the highest filled and the lowest empty state are means over any states that are degenerate with them. Those within 0.3 eV can differ, since a flatter band nearby can outweigh that state.", "The rest of the states lies in shells that aren't named, such as most elements' outer s, or in no orbital, as between the atoms. Most metals' empty p shells aren't projected on, so their neighbours' counts and shares take in part of that weight.", "The empty d shell of Cs isn't projected on, so the other atoms' shares take in part of that weight.", "These states are calculated without spin–orbit coupling, which would split Cs 5p.", "The remaining notes are on the crystal's structure and ground state.", "r²SCAN+rVV10 can choose the wrong magnetic order, or give one to a crystal that really has none."], "caution": "The crystal's structure or ground state is in some doubt; see the notes after the results.", "structure": {"cell": {"a": 7.743, "b": 14.404, "c": 6.321}, "sites": [["Cs", "8j", 0.1505, 0.3455, 0], ["V", "4a", 0, 0, 0.25], ["As", "8j", 0.1668, 0.0899, 0]], "relaxed_in": "r²SCAN+rVV10", "starting_structure": "a calculated one from the Open Quantum Materials Database"}, "values": {"filled_shells": {"Cs 5p": {"electrons_per_atom": 5.9, "centre_eV": -9.49, "lower_mark_eV": -10.2, "upper_mark_eV": -9.1}, "V 3d": {"electrons_per_atom": 3.8, "centre_eV": -1.49, "lower_mark_eV": -3.6, "upper_mark_eV": -0.4}, "As 4s": {"electrons_per_atom": 1.7, "centre_eV": -9.97, "lower_mark_eV": -10.9, "upper_mark_eV": -8.4}, "As 4p": {"electrons_per_atom": 4.2, "centre_eV": -1.79, "lower_mark_eV": -2.9, "upper_mark_eV": -1.0}}, "shares_within_0.3_eV_of_the_valence_band_top_percent": {"V 3d": 56, "As 4p": 39, "the rest": 5}, "shares_within_0.3_eV_of_the_conduction_band_bottom_percent": {"As 4p": 79, "V 3d": 17, "the rest": 4}, "shares_of_the_highest_filled_state_percent": {"V 3d": 97, "the rest": 3}, "shares_of_the_lowest_empty_state_percent": {"As 4p": 95, "the rest": 5}}, "ground_state": {"method": "r²SCAN+rVV10", "program": "our DFT code", "energy_above_hull_meV_per_atom": 0, "magnetic_order": "antiferromagnetic", "kind_of_order_is_decided_in_this_method": false}, "notes_on_the_results": {"notes": ["The highest energy at which Cs 5p holds most of the states is −8.87 eV, and the next band begins 5.40 eV above that.", "The remaining notes are on the crystal's structure and ground state.", "The magnetic order is undecided, since the lowest states are too close to rank with confidence.", "Calculated moments can open a gap as narrow as this crystal's in one that is really a metal, as r²SCAN's do in TaSe₂, though a real gap may also be wider."]}, "run_times": {"this_property": ["Our DFT code, r²SCAN+rVV10 single point with density of states (20 atoms, 5×5×5 k-mesh, 10×10×10 k-mesh for the density of states, spin-polarised): 14 min on 16 vCPUs (Intel Xeon)."]}}